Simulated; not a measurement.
{"formula": "La2Mo2O9", "space_group": "P1", "property": "band gap under pressure", "method": {"name": "r²SCAN, from cells of slightly less and more volume with the shape and atoms relaxed, at 0 K", "program": "dft", "known_error": "In our tests of r²SCAN on nine mostly stiff crystals without moments, the gap's dE/d ln V was on average 1.0 eV from the measured one and its dE/dP 7 meV per GPa, though a soft crystal's error per GPa can be many times that."}, "notes": ["The remaining notes are on the crystal's structure and ground state.", "In a wide-gap oxide of Ti, V, Nb, Ta, Mo or W, the gap in r²SCAN is typically 0 to 15% below the measured edge of absorption, by our tests."], "caution": "Some of these results are doubtful; see the notes after them.", "structure": {"cell": {"a": 7.177, "b": 7.218, "c": 7.234, "alpha": 92.16, "beta": 91.44, "gamma": 90.25}, "sites": [["La", "1a", 0, 0, 0], ["La", "1a", 0.1788, 0.3116, 0.5004], ["La", "1a", 0.5089, 0.7889, 0.7454], ["La", "1a", 0.7367, 0.5184, 0.1749], ["Mo", "1a", 0.1838, 0.4555, 0.9768], ["Mo", "1a", 0.54, 0.9807, 0.1941], ["Mo", "1a", 0.6447, 0.3268, 0.638], ["Mo", "1a", 0.986, 0.8391, 0.5221], ["O", "1a", 0.0073, 0.9789, 0.3311], ["O", "1a", 0.0354, 0.6508, 0.0186], ["O", "1a", 0.057, 0.3222, 0.1623], ["O", "1a", 0.1034, 0.249, 0.8216], ["O", "1a", 0.1936, 0.8891, 0.6456], ["O", "1a", 0.2786, 0.5353, 0.7508], ["O", "1a", 0.3507, 0.9228, 0.0248], ["O", "1a", 0.3937, 0.1151, 0.3419], ["O", "1a", 0.3989, 0.4774, 0.0993], ["O", "1a", 0.5012, 0.1459, 0.7082], ["O", "1a", 0.5233, 0.4684, 0.4791], ["O", "1a", 0.6243, 0.8214, 0.3707], ["O", "1a", 0.6901, 0.8085, 0.0246], ["O", "1a", 0.6962, 0.1609, 0.1262], ["O", "1a", 0.7061, 0.4787, 0.8285], ["O", "1a", 0.8261, 0.9038, 0.697], ["O", "1a", 0.8424, 0.2508, 0.5217], ["O", "1a", 0.974, 0.6017, 0.4476]], "relaxed_in": "r²SCAN", "starting_structure": "a calculated one from the Alexandria database"}, "values": {"gap_slope_with_pressure_meV_per_GPa": null, "gap_slope_with_log_volume_eV": null, "least_direct_gap_slope_with_log_volume_eV": null, "hydrostatic_bulk_modulus_GPa": null}, "ground_state": {"method": "r²SCAN", "program": "dft", "energy_above_hull_meV_per_atom": 22, "band_gap_eV": 3.41, "magnetic_order": "none"}, "notes_on_the_results": {"notes": ["Under pressure the structure rearranges, with atoms moving by up to 0.20 Å, so the numbers that follow may be far off, and don't count as results. With 2% less and more volume (steps of 0.02 in ln V), and the shape and atoms relaxed, the pressure changes by +1.12 and −1.38 GPa, which is a bulk modulus of 62.7 GPa. Each 1% of volume changes a by 0.41%, b by 0.32% and c by 0.25%, and the angles too. The r²SCAN gap changes by −117 meV when squeezed and by +83 meV when stretched. Those make no single slope. The squeezed side alone gives a dE/d ln V of 5.87 eV and the stretched side 4.17, and neither counts as a result. The least direct gap changes by −126 meV when squeezed and by +93 meV when stretched. Those make no single slope. The squeezed side alone gives a dE/d ln V of 6.28 eV and the stretched side 4.64, and neither counts as a result.", "The remaining notes are on the crystal's structure and ground state.", "Another structure of this formula, one built by analogy in space group P-1, lies 22 meV per atom below the crystal."]}, "run_times": {"this_property": ["r²SCAN relaxation in a fixed cell, 11 runs (26 atoms, 108 k-points): from 71 s (4 steps) to 2.5 min (7 steps) on 16 vCPUs (AMD EPYC), summing to 21 min.", "r²SCAN single point with band energies, 3 runs (26 atoms, 36 k-points): from 20 s to 23 s (both of those: bands at 46 k-points) on 16 vCPUs (AMD EPYC), summing to 65 s.", "Together these used 5.9 vCPU-hours."]}}